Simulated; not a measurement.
{"material": "amorphous Ga₀.₈Ta₀.₂O₁.₇ on monolayer WS₂", "family": "amorphous insulators on monolayer channels", "design": {"channel": "WS2", "host": "Ga", "guest": "Ta", "share": 0.2, "nitrogen": 0}, "what": "one periodic stack of amorphous Ga₀.₈Ta₀.₂O₁.₇ and monolayer WS₂, with two interfaces", "formula": "Ga37Ta9W12H8O82S24", "method": "A stack is periodic, with one perfect trigonal prismatic sheet of 12 formula units between the two faces of a film of the insulator. The film was melted and quenched alone by the learned potential PET-MAD, with every mass set to 25 u, and four hydrogens on each face, which extra anions balance (two H₂O in an oxide). Restraints kept it within 21 Å, the anions apart, and each hydrogen on an anion near its face. That potential, with D3's dispersion, laid the sheet on the film and set the stack's height. Then r²SCAN+rVV10 relaxed its atoms for up to about eight steps at Γ, and r²SCAN at one other k-point lined up the sheet and the film's middle by the potentials at their atoms. The insulator's edges are medians over 6 cells of the glass alone, which PET-MAD quenched and r²SCAN relaxed. They are from PBE0 with 1/ε∞ of exact exchange, in one snapshot of PET-MAD's zero-point and 300 K vibrations. The sheet is cut from the 2H crystal, as r²SCAN+rVV10 relaxes that. Its edges are the free sheet's in HSE06, each moved as spin–orbit coupling moves r²SCAN's. The code is our DFT code, but for the crystal, the spin–orbit shifts and the glass's ε∞, which are VASP's.", "check_against_measurements": {"summary": "This method failed its check, against 20 barriers for holes by photoemission on MoS₂ and WS₂ of one or more layers. A change of insulator was 1.31 eV off (root mean square), where 0.5 was allowed and predicting no change gives 1.28. The values were 1.0 eV off, and the worst, one each of TiO₂ and ZnO, 2.5 eV. Three changes of channel on silica were 0.95 eV off, against 0.57. Six conduction edges by internal photoemission were from 0.4 eV too low to 1.4 eV too high. These figures are from before hydrogen was tethered to the anions in the melt. The channel's gap, which the barrier for electrons subtracts, is unchecked, as are the density, the permittivity and the bonds.", "properties": {}}, "caveats": ["The barriers rest on the dipoles of the film's faces, which the potential and the assumed amount of hydrogen set, and the standard errors leave that out. The potential feels no long-range field, and nothing keeps a film unpolarised. So a stack's barriers are for the film's middle, between faces whose own can differ by 2 eV. An insulator that is grown on a sheet may meet it quite differently, and its screening of the sheet's gap isn't included.", "A stack has a gap if r²SCAN gives it over 0.3 eV at its one k-point. The others are averaged in, and the mean is unsound if they are the majority.", "By our own rule, a cell is partly crystallised if its cations' strongest Bragg peak is over half a perfect crystal's. Glassy ones have 0.15 to 0.4 of it, and some lie between.", "The hybrid's gaps of these glasses can miss those of real films by about 2 eV either way. Silica's is 9.9 eV against a measured 8.9 (Afanas'ev and Stesmans, 2000).", "The quick quench leaves defects in some films, such as molecules of water, or silicon with under four anions."], "this_stack": {"electron_barrier_ev": 1.149, "hole_barrier_ev": 2.24, "r2scan_gap_at_one_k_point_ev": 2.491}, "mean_of_all_stacks": {"electron_barrier_ev": 0.358, "hole_barrier_ev": 3.028, "percent_with_a_gap": 100.0}, "partly_crystallised": false, "strongest_bragg_peak_of_the_cations": 0.185, "closest_pair_across_without_hydrogen": {"atoms": "S–O", "angstrom": 3.04}, "hydrogens_on_no_anion": 0, "oxygens_with_two_or_more_hydrogens": 0, "quench_ps": 15.0, "structure_from_learned_potential": {"lattice_angstrom": [[10.97, 0.0, 0.0], [-5.485, 9.5, 0.0], [0.0, 0.0, 26.924]], "sites_fractional": [["W", 0.1768, 0.6776, 0.0544], ["S", 0.8447, 0.3457, 0.9965], ["S", 0.8443, 0.3452, 0.1128], ["W", 0.3452, 0.0123, 0.0546], ["S", 0.0108, 0.6783, 0.9967], ["S", 0.0118, 0.6791, 0.1128], ["W", 0.1775, 0.1804, 0.0546], ["S", 0.8452, 0.8453, 0.9965], ["S", 0.8441, 0.8456, 0.1124], ["W", 0.344, 0.5113, 0.0542], ["S", 0.0106, 0.1785, 0.9964], ["S", 0.0099, 0.178, 0.1125], ["W", 0.5111, 0.8446, 0.0537], ["S", 0.1771, 0.5115, 0.9963], ["S", 0.1777, 0.5121, 0.1124], ["W", 0.5108, 0.3453, 0.0545], ["S", 0.1779, 0.013, 0.9981], ["S", 0.1773, 0.0125, 0.1122], ["W", 0.6775, 0.6782, 0.0543], ["S", 0.3442, 0.3449, 0.9962], ["S", 0.3444, 0.3457, 0.1125], ["W", 0.8444, 0.0118, 0.0543], ["S", 0.5108, 0.6777, 0.996], ["S", 0.5108, 0.6788, 0.112], ["W", 0.6777, 0.1792, 0.0543], ["S", 0.3431, 0.845, 0.9963], ["S", 0.3452, 0.8444, 0.1114], ["W", 0.8444, 0.5117, 0.0547], ["S", 0.5105, 0.1783, 0.9965], ["S", 0.5106, 0.1784, 0.1125], ["W", 0.0102, 0.8441, 0.0549], ["S", 0.6781, 0.5117, 0.9964], ["S", 0.6777, 0.5123, 0.1125], ["W", 0.0107, 0.3449, 0.0545], ["S", 0.6779, 0.0124, 0.9962], ["S", 0.6771, 0.0115, 0.1119], ["O", 0.4882, 0.7019, 0.2972], ["O", 0.4089, 0.3189, 0.727], ["O", 0.378, 0.0336, 0.7226], ["Ga", 0.4366, 0.5848, 0.5232], ["O", 0.5519, 0.0969, 0.627], ["Ga", 0.5056, 0.0215, 0.7624], ["O", 0.8725, 0.1412, 0.7759], ["O", 0.0373, 0.808, 0.5209], ["O", 0.7148, 0.9817, 0.4478], ["Ga", 0.3282, 0.7365, 0.8144], ["O", 0.417, 0.9657, 0.291], ["O", 0.9413, 0.5993, 0.7093], ["O", 0.1392, 0.9994, 0.4285], ["O", 0.1004, 0.1685, 0.7187], ["O", 0.3972, 0.7588, 0.6651], ["O", 0.9605, 0.748, 0.7848], ["Ga", 0.9445, 0.1894, 0.5978], ["O", 0.3247, 0.2717, 0.4413], ["Ga", 0.2177, 0.4204, 0.5894], ["Ga", 0.7925, 0.6437, 0.5147], ["Ga", 0.5373, 0.6006, 0.348], ["Ga", 0.731, 0.8509, 0.5786], ["Ga", 0.9711, 0.5, 0.5683], ["O", 0.7607, 0.5078, 0.4181], ["Ga", 0.0205, 0.9537, 0.484], ["O", 0.3132, 0.5834, 0.8436], ["O", 0.4595, 0.8818, 0.5574], ["Ga", 0.6796, 0.0613, 0.6597], ["O", 0.641, 0.7065, 0.4021], ["O", 0.0395, 0.9595, 0.6143], ["Ga", 0.8546, 0.317, 0.3219], ["Ga", 0.7687, 0.0215, 0.3796], ["O", 0.6678, 0.889, 0.636], ["O", 0.9544, 0.6222, 0.6145], ["O", 0.9947, 0.1214, 0.4791], ["Ga", 0.622, 0.7901, 0.4579], ["O", 0.0303, 0.3679, 0.5662], ["O", 0.2984, 0.3975, 0.5287], ["Ta", 0.1095, 0.8869, 0.8307], ["O", 0.3066, 0.7456, 0.3822], ["O", 0.7366, 0.8242, 0.8046], ["Ga", 0.1519, 0.7469, 0.489], ["O", 0.1255, 0.2237, 0.601], ["O", 0.014, 0.9998, 0.8293], ["Ga", 0.9829, 0.2373, 0.7211], ["O", 0.5621, 0.2045, 0.7916], ["O", 0.6256, 0.4696, 0.5086], ["O", 0.2396, 0.6779, 0.7497], ["O", 0.984, 0.4758, 0.3586], ["O", 0.6202, 0.74, 0.5242], ["O", 0.4813, 0.1795, 0.5178], ["Ga", 0.5512, 0.5091, 0.7139], ["O", 0.4468, 0.6062, 0.7217], ["Ga", 0.5167, 0.0804, 0.3444], ["O", 0.4209, 0.6693, 0.4662], ["O", 0.8689, 0.5152, 0.5148], ["O", 0.2018, 0.099, 0.5156], ["Ta", 0.3538, 0.1023, 0.4543], ["Ga", 0.2253, 0.8838, 0.2697], ["O", 0.8725, 0.1798, 0.6607], ["O", 0.1479, 0.7276, 0.8241], ["O", 0.1648, 0.1847, 0.352], ["O", 0.0991, 0.8695, 0.8996], ["O", 0.568, 0.2503, 0.4343], ["O", 0.2584, 0.8871, 0.6184], ["O", 0.346, 0.5176, 0.37], ["Ga", 0.3972, 0.8009, 0.3227], ["O", 0.6345, 0.4805, 0.6576], ["Ta", 0.0725, 0.9895, 0.3596], ["Ta", 0.6885, 0.3397, 0.4912], ["O", 0.7244, 0.6354, 0.3277], ["O", 0.1616, 0.5746, 0.6377], ["Ga", 0.9966, 0.793, 0.5922], ["O", 0.325, 0.172, 0.6342], ["Ga", 0.7828, 0.7104, 0.7664], ["Ga", 0.813, 0.6915, 0.3978], ["Ta", 0.2589, 0.5691, 0.6941], ["Ga", 0.189, 0.1019, 0.584], ["O", 0.2132, 0.8907, 0.2037], ["Ga", 0.3947, 0.2162, 0.7853], ["Ga", 0.6257, 0.3751, 0.3788], ["O", 0.8425, 0.7863, 0.4641], ["O", 0.8886, 0.4492, 0.8012], ["Ga", 0.8241, 0.1283, 0.4933], ["Ga", 0.5334, 0.0723, 0.5574], ["O", 0.7046, 0.1846, 0.5285], ["Ga", 0.2572, 0.2489, 0.6825], ["O", 0.0715, 0.4359, 0.7297], ["Ga", 0.3111, 0.3368, 0.379], ["O", 0.8751, 0.3027, 0.2572], ["Ta", 0.7961, 0.468, 0.6586], ["O", 0.6689, 0.5136, 0.7683], ["O", 0.8039, 0.0522, 0.8839], ["O", 0.3643, 0.3089, 0.8344], ["O", 0.8837, 0.9454, 0.3628], ["O", 0.1633, 0.6592, 0.5472], ["Ga", 0.583, 0.792, 0.6965], ["Ga", 0.3756, 0.0435, 0.6572], ["O", 0.3761, 0.0703, 0.385], ["O", 0.8451, 0.298, 0.4612], ["Ga", 0.2776, 0.5915, 0.4207], ["Ta", 0.3108, 0.753, 0.5983], ["Ga", 0.9827, 0.3761, 0.4152], ["Ta", 0.8512, 0.0089, 0.8226], ["O", 0.885, 0.211, 0.3694], ["O", 0.2731, 0.0293, 0.8089], ["O", 0.7446, 0.3251, 0.7074], ["O", 0.4913, 0.4048, 0.3508], ["O", 0.2721, 0.4188, 0.6602], ["O", 0.1511, 0.3942, 0.4375], ["O", 0.7081, 0.7243, 0.708], ["O", 0.6625, 0.2662, 0.3352], ["Ta", 0.0314, 0.594, 0.7659], ["Ga", 0.1827, 0.2698, 0.4811], ["O", 0.0008, 0.7692, 0.3743], ["Ga", 0.7133, 0.3678, 0.7708], ["O", 0.8002, 0.365, 0.6056], ["O", 0.1912, 0.7189, 0.3003], ["O", 0.8064, 0.7343, 0.5752], ["O", 0.5929, 0.9622, 0.3528], ["O", 0.1092, 0.616, 0.4392], ["O", 0.4778, 0.906, 0.8137], ["O", 0.3058, 0.9222, 0.4762], ["O", 0.3717, 0.6073, 0.583], ["O", 0.6152, 0.9728, 0.7203], ["O", 0.1223, 0.9527, 0.2982], ["Ga", 0.1055, 0.6755, 0.3655], ["O", 0.8242, 0.0409, 0.5573], ["H", 0.7798, 0.7148, 0.3064], ["H", 0.2951, 0.8951, 0.189], ["H", 0.7872, 0.2729, 0.2404], ["H", 0.4204, 0.6291, 0.2757], ["H", 0.3363, 0.3733, 0.8216], ["H", 0.4024, 0.5976, 0.8552], ["H", 0.7405, 0.0253, 0.9118], ["H", 0.1319, 0.9367, 0.9268]]}, "structure_after_r2scan": {"lattice_angstrom": [[10.97, 0.0, 0.0], [-5.485, 9.5, 0.0], [0.0, 0.0, 26.924]], "sites_fractional": [["W", 0.2163, 0.7154, 0.0546], ["S", 0.8837, 0.3823, 0.9962], ["S", 0.8836, 0.3826, 0.1129], ["W", 0.3845, 0.0495, 0.0548], ["S", 0.05, 0.7153, 0.9964], ["S", 0.0495, 0.7149, 0.1129], ["W", 0.2169, 0.2169, 0.0548], ["S", 0.8842, 0.8826, 0.9962], ["S", 0.8837, 0.8823, 0.113], ["W", 0.3836, 0.5492, 0.0545], ["S", 0.0503, 0.2159, 0.9962], ["S", 0.0501, 0.2159, 0.1131], ["W", 0.5503, 0.8818, 0.0543], ["S", 0.2166, 0.549, 0.9962], ["S", 0.2169, 0.549, 0.1129], ["W", 0.5501, 0.3824, 0.0546], ["S", 0.2179, 0.0505, 0.9975], ["S", 0.2171, 0.0496, 0.113], ["W", 0.7171, 0.7159, 0.0545], ["S", 0.3836, 0.3827, 0.9963], ["S", 0.3838, 0.383, 0.113], ["W", 0.8844, 0.0492, 0.0547], ["S", 0.5503, 0.7154, 0.996], ["S", 0.5504, 0.7157, 0.1127], ["W", 0.7169, 0.2164, 0.0546], ["S", 0.3832, 0.8823, 0.9962], ["S", 0.3846, 0.882, 0.1123], ["W", 0.8836, 0.549, 0.0545], ["S", 0.5504, 0.216, 0.9963], ["S", 0.5506, 0.2162, 0.1131], ["W", 0.0501, 0.8819, 0.0549], ["S", 0.7168, 0.5489, 0.9962], ["S", 0.7171, 0.5493, 0.1128], ["W", 0.0501, 0.3823, 0.0546], ["S", 0.7171, 0.0493, 0.9968], ["S", 0.717, 0.049, 0.1127], ["O", 0.487, 0.6924, 0.3016], ["O", 0.4025, 0.3174, 0.7291], ["O", 0.3442, 0.9983, 0.7195], ["Ga", 0.4531, 0.5414, 0.5225], ["O", 0.5276, 0.0747, 0.6245], ["Ga", 0.4908, 0.0215, 0.7571], ["O", 0.8529, 0.1151, 0.7693], ["O", 0.035, 0.7986, 0.5213], ["O", 0.6977, 0.9662, 0.4492], ["Ga", 0.314, 0.7375, 0.8085], ["O", 0.4078, 0.9499, 0.2931], ["O", 0.9348, 0.6107, 0.706], ["O", 0.1263, 0.9864, 0.4285], ["O", 0.0923, 0.1287, 0.714], ["O", 0.3714, 0.7368, 0.6629], ["O", 0.9475, 0.768, 0.785], ["Ga", 0.9313, 0.1816, 0.5949], ["O", 0.3073, 0.258, 0.4408], ["Ga", 0.2088, 0.4136, 0.5877], ["Ga", 0.7693, 0.6364, 0.5183], ["Ga", 0.5264, 0.584, 0.351], ["Ga", 0.7296, 0.8401, 0.5803], ["Ga", 0.9564, 0.482, 0.5656], ["O", 0.7429, 0.487, 0.4234], ["Ga", 0.0102, 0.94, 0.4852], ["O", 0.3057, 0.5989, 0.846], ["O", 0.4451, 0.8689, 0.5536], ["Ga", 0.6619, 0.0437, 0.6543], ["O", 0.6322, 0.6938, 0.4039], ["O", 0.0251, 0.9505, 0.6097], ["Ga", 0.8462, 0.3, 0.3242], ["Ga", 0.7583, 0.0075, 0.3818], ["O", 0.644, 0.8687, 0.6337], ["O", 0.9537, 0.6092, 0.6127], ["O", 0.9767, 0.1054, 0.4791], ["Ga", 0.6027, 0.7743, 0.4596], ["O", 0.0098, 0.3467, 0.5573], ["O", 0.2826, 0.3714, 0.5301], ["Ta", 0.1041, 0.9182, 0.8301], ["O", 0.3026, 0.7294, 0.387], ["O", 0.7104, 0.8108, 0.8092], ["Ga", 0.1456, 0.7382, 0.4886], ["O", 0.1126, 0.2206, 0.6054], ["O", 0.9851, 0.0042, 0.8353], ["Ga", 0.9699, 0.1917, 0.7147], ["O", 0.5562, 0.206, 0.7866], ["O", 0.5912, 0.4696, 0.5099], ["O", 0.1988, 0.6422, 0.75], ["O", 0.968, 0.4632, 0.3598], ["O", 0.624, 0.7294, 0.5248], ["O", 0.4663, 0.1761, 0.5173], ["Ga", 0.5388, 0.5067, 0.7121], ["O", 0.4271, 0.5983, 0.7265], ["Ga", 0.5063, 0.0679, 0.3458], ["O", 0.4132, 0.6333, 0.4695], ["O", 0.8362, 0.5004, 0.5182], ["O", 0.1867, 0.0876, 0.5152], ["Ta", 0.3394, 0.0918, 0.4529], ["Ga", 0.2173, 0.8671, 0.2718], ["O", 0.8544, 0.1563, 0.6576], ["O", 0.155, 0.7702, 0.8179], ["O", 0.1502, 0.1646, 0.351], ["O", 0.1144, 0.9007, 0.8983], ["O", 0.5489, 0.2383, 0.4333], ["O", 0.2306, 0.8534, 0.6134], ["O", 0.3331, 0.499, 0.3712], ["Ga", 0.3911, 0.7878, 0.3269], ["O", 0.6273, 0.4764, 0.6574], ["Ta", 0.0571, 0.9699, 0.3596], ["Ta", 0.6695, 0.3288, 0.4903], ["O", 0.7152, 0.6048, 0.3344], ["O", 0.1544, 0.5312, 0.6299], ["Ga", 0.0089, 0.7873, 0.5922], ["O", 0.3124, 0.1518, 0.6329], ["Ga", 0.7602, 0.7092, 0.7677], ["Ga", 0.8038, 0.6754, 0.4023], ["Ta", 0.2397, 0.5337, 0.6931], ["Ga", 0.1758, 0.1005, 0.5835], ["O", 0.2119, 0.8715, 0.2054], ["Ga", 0.4064, 0.2462, 0.791], ["Ga", 0.6188, 0.3658, 0.3773], ["O", 0.8377, 0.7726, 0.4655], ["O", 0.8918, 0.4698, 0.798], ["Ga", 0.8077, 0.1157, 0.4936], ["Ga", 0.5112, 0.0583, 0.5549], ["O", 0.683, 0.1707, 0.5263], ["Ga", 0.2559, 0.2351, 0.6825], ["O", 0.0764, 0.3841, 0.7195], ["Ga", 0.2967, 0.3171, 0.3772], ["O", 0.8737, 0.2842, 0.2601], ["Ta", 0.7902, 0.4659, 0.6566], ["O", 0.6632, 0.5127, 0.7663], ["O", 0.7681, 0.0677, 0.8787], ["O", 0.4171, 0.3529, 0.8429], ["O", 0.8703, 0.9298, 0.3638], ["O", 0.1521, 0.6378, 0.5441], ["Ga", 0.5543, 0.7799, 0.6953], ["Ga", 0.345, 0.0077, 0.6538], ["O", 0.3601, 0.0567, 0.3838], ["O", 0.8244, 0.29, 0.462], ["Ga", 0.2711, 0.572, 0.4237], ["Ta", 0.3063, 0.7277, 0.5931], ["Ga", 0.969, 0.3733, 0.4186], ["Ta", 0.8171, 0.9999, 0.8231], ["O", 0.8729, 0.1981, 0.3739], ["O", 0.2591, 0.0681, 0.8076], ["O", 0.751, 0.3302, 0.7067], ["O", 0.4781, 0.3875, 0.351], ["O", 0.2991, 0.415, 0.6587], ["O", 0.1335, 0.3811, 0.4396], ["O", 0.6856, 0.7189, 0.7085], ["O", 0.6541, 0.2526, 0.3358], ["Ta", 0.0189, 0.6317, 0.7665], ["Ga", 0.164, 0.2546, 0.4809], ["O", 0.9898, 0.753, 0.3766], ["Ga", 0.7136, 0.371, 0.7685], ["O", 0.7892, 0.3523, 0.6061], ["O", 0.1854, 0.705, 0.3046], ["O", 0.8051, 0.7232, 0.5797], ["O", 0.5825, 0.95, 0.3551], ["O", 0.0928, 0.6014, 0.4399], ["O", 0.4679, 0.9052, 0.8078], ["O", 0.2994, 0.9142, 0.4758], ["O", 0.3757, 0.5956, 0.5769], ["O", 0.5955, 0.9648, 0.7159], ["O", 0.1078, 0.9309, 0.2986], ["Ga", 0.097, 0.6613, 0.3682], ["O", 0.8068, 0.0283, 0.5575], ["H", 0.7753, 0.6614, 0.3076], ["H", 0.2954, 0.8751, 0.1925], ["H", 0.7887, 0.2493, 0.241], ["H", 0.4333, 0.6307, 0.2747], ["H", 0.3748, 0.4098, 0.8359], ["H", 0.391, 0.6331, 0.865], ["H", 0.7303, 0.0451, 0.9121], ["H", 0.1562, 0.9713, 0.9244]]}, "definitions": "The barrier for holes is the channel's valence edge less the insulator's, and that for electrons is the insulator's conduction edge less the channel's. By our own rule, the glass's valence edge passes over one filled level for every 20 anions, which in oxides usually puts it 0.2 to 0.7 eV under the highest, and with nitrogen can put it further. Its conduction edge passes over up to as many empty levels that are spread over fewer than ten atoms.", "run_times": ["r²SCAN and HSE06 on the channel in our DFT code, 2 runs (3 to 12 atoms): 22 to 28 s each on 16 vCPUs (AMD EPYC, Intel Xeon).", "melt, quench and vibrations of the glass with PET-MAD, 6 runs (119 atoms): 1,304 to 4,100 s each on 4 vCPUs (AMD EPYC, Intel Xeon).", "r²SCAN relaxation of the glass in our DFT code, 6 runs (119 atoms): 457 to 924 s each on 16 vCPUs (AMD EPYC, Intel Xeon).", "levels of the glass in our DFT code, once with HSE06 and twice with dielectric-dependent PBE0, 6 runs (119 atoms): 410 to 1,255 s each on 16 vCPUs (AMD EPYC, Intel Xeon).", "melt and quench of the film with PET-MAD, 16 runs (136 atoms): 1,053 to 2,653 s each on 4 vCPUs (AMD EPYC, Intel Xeon).", "relaxation of the sheet on the film with PET-MAD and D3, 16 runs (172 atoms): 337 to 1,108 s each on 4 vCPUs (AMD EPYC, Intel Xeon).", "r²SCAN+rVV10 relaxation of the stack in our DFT code, 16 runs (172 atoms): 67 to 192 s each on 16 vCPUs (AMD EPYC, Intel Xeon)."]}